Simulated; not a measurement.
{"formula": "CaZnVF6", "space_group": "P-31c", "property": "dielectric response", "method": {"name": "r²SCAN+U (U = 1 eV on V) finite displacements for the vibrations and the Born charges, by forces and Berry phases, and HSE06 perturbation theory for the electronic permittivity, at 0 K, in its magnetic order", "program": "dft", "known_error": "In our tests of this method on magnetic insulators in which HSE06 gave a value, most of them with a U, the electronic permittivity was typically 5% from the measured one (12 crystals, whose mean errors reached 10%), and the static one typically 7% (15, many measured at room temperature, whose mean errors reached 21%)."}, "notes": ["Perturbation theory here doesn't take r²SCAN with spin, so the electronic permittivity is HSE06's, on the same structure.", "The indices and the reflectance, at normal incidence, hold well below the gap and above the vibrations, and the polarisability is by Clausius and Mossotti's relation. A single permittivity is a mean over directions, and the single index and the reflectance follow from the mean electronic permittivity. The principal indices are listed lowest first, and the birefringence is their spread.", "Tensors have x along a and y in the plane of a and b, and a Born tensor is that of the atom at its site's listed position, with a row for each direction of the field.", "The listed frequencies are harmonic, at Γ and transverse, with each degenerate set given once. Stability away from Γ wasn't calculated.", "The remaining notes are on the crystal's structure and ground state.", "In our tests on five chlorides and bromides, the gap in r²SCAN with a U was up to 1.5 eV too narrow. We have tested no fluoride, whose gap may be several eV too narrow.", "r²SCAN+U can choose the wrong magnetic order, or give one to a crystal that really has none."], "caution": "The crystal's structure or ground state is in some doubt; see the notes after the results.", "values": {"static_permittivity": 6.05, "electronic_permittivity": 2.18, "ionic_permittivity": 3.88, "refractive_index": 1.48, "principal_refractive_indices": [1.455, 1.486, 1.486], "birefringence": 0.031, "reflectance_below_the_gap": 0.037, "electronic_polarisability_Å3_per_formula_unit": 8.03, "static_permittivity_tensor": [[5.76, 0, 0], [0, 5.76, 0], [0, 0, 6.65]], "electronic_permittivity_tensor": [[2.21, 0, 0], [0, 2.21, 0], [0, 0, 2.12]], "born_charges_e": [{"site": "Ca", "mean": 2.47, "tensor": [[2.39, 0, 0], [0, 2.39, 0], [0, 0, 2.61]]}, {"site": "Zn", "mean": 2.19, "tensor": [[2.35, 0, 0], [0, 2.35, 0], [0, 0, 1.88]]}, {"site": "V", "mean": 1.98, "tensor": [[2.14, 0, 0], [0, 2.14, 0], [0, 0, 1.64]]}, {"site": "F", "mean": -1.11, "tensor": [[-1.23, -0.06, 0.22], [-0.06, -1.06, -0.3], [0.24, -0.32, -1.02]]}], "infrared_active_frequencies_cm-1": [119, 121, 141, 169, 188, 221, 248, 275, 289, 336, 346, 374, 399, 417], "permittivity_that_each_adds": [0.0, 0.95, 0.0, 0.28, 0.55, 0.23, 0.04, 0.04, 0.16, 0.18, 0.23, 0.71, 0.33, 0.15], "other_optical_frequencies_cm-1": [94, 104, 133, 154, 203, 209, 221, 234, 237, 244, 276, 340, 343, 371, 396, 404, 415, 452, 478, 489], "highest_polar_longitudinal_frequency_cm-1": 520}, "structure": {"cell": {"a": 5.331, "c": 9.693}, "sites": [["Ca", "2b", 0, 0, 0], ["Zn", "2c", "1/3", "2/3", 0.25], ["V", "2d", "2/3", "1/3", 0.25], ["F", "12i", 0.0074, 0.3512, 0.1367]], "relaxed_in": "r²SCAN+U (U = 1 eV on V)", "starting_structure": "a calculated one from the Alexandria database"}, "ground_state": {"method": "r²SCAN+U", "program": "dft", "energy_above_hull_meV_per_atom": 27, "magnetic_order": "ferromagnetic", "kind_of_order_is_decided_in_this_method": false}, "notes_on_the_results": {"notes": ["Of the 3.88 that the ions add to the mean permittivity, 0.95 comes from the vibration at 121 cm⁻¹ (kinetic energy 69% F, 19% Ca and 11% Zn), 0.71 from that at 374 cm⁻¹ (79% F and 10% V) and 0.55 from that at 188 cm⁻¹ (79% F and 17% Ca). The polar vibrations' mean frequency, weighted by what each adds and taken over inverse squares, is 187 cm⁻¹.", "The lowest optical vibration's kinetic energy is 46% F, 32% Zn and 23% V, and the highest one's 69% F and 23% V.", "The structure's symmetry forbids piezoelectricity.", "For comparison, the crystal was relaxed again and calculated wholly in PBEsol, with a U of 2.4 eV on V. Its volume there is 0.3% smaller. Its gap on the k-mesh is then 1.77 eV. That gives a mean electronic permittivity of 2.41 and a static one of 6.56, with the lowest vibration at 91 cm⁻¹. That relaxation, and any run in PBEsol with phonons or Berry phases, count in this record's times, but not in its values.", "The remaining notes are on the crystal's structure and ground state.", "The magnetic order is undecided, since the lowest states are too close to rank with confidence.", "The gap depends on the order: in r²SCAN+U and on the same k-points, another state, with opposed spins and no net moment, has a gap that is 0.09 eV wider."]}, "run_times": {"this_property": ["r²SCAN+U finite-difference Γ-point phonons with their ground state (18 atoms, 75 k-points, spin-polarised): 3.0 min on 16 vCPUs (Intel Xeon).", "r²SCAN+U single point with Berry-phase polarisation (18 atoms, 108 k-points, spin-polarised): 18 s on 4 vCPUs (Intel Xeon).", "r²SCAN+U single point with Berry-phase polarisation, 9 runs (18 atoms, 108 k-points, spin-polarised): 20 to 57 s each on 16 vCPUs (Intel Xeon), summing to 5.4 min.", "HSE06 single point (18 atoms, 32 k-points, spin-polarised): 51 s on 16 vCPUs (Intel Xeon).", "HSE06 DFPT permittivity and Born charges with their ground state (18 atoms, 32 k-points, further k-points of its own for the field's response, spin-polarised): 4.9 min on 32 vCPUs (Intel Xeon).", "PBEsol+U single point, 2 runs (18 atoms, spin-polarised): 14 s (48 k-points) and 22 s (196 k-points) on 4 vCPUs (Intel Xeon).", "PBEsol+U relaxation (18 atoms, 48 k-points, spin-polarised, 5 steps): 19 s on 4 vCPUs (Intel Xeon).", "PBEsol+U single point with band energies (18 atoms, 196 k-points, bands at 53 k-points, spin-polarised): 23 s on 16 vCPUs (Intel Xeon).", "PBEsol+U single point with band energies (18 atoms, 196 k-points, bands at 9 k-points, spin-polarised): 29 s on 4 vCPUs (Intel Xeon).", "PBEsol+U DFPT Γ-point phonons, permittivity and Born charges with their ground state (18 atoms, 75 k-points, further k-points of its own for the field's response, spin-polarised): 1.8 min on 16 vCPUs (Intel Xeon).", "Together these used 5.8 vCPU-hours."]}}